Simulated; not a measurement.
{"title": "SiF₂ leaving (*Ge)₂SiF₂, on Si₀.₅Ge₀.₅(100)-(2×1), with one F on each dimer atom (after 1 F₂), at site 4", "sort": "desorption of a product", "process": "chemical etching, by neutral molecules or atoms in a vacuum, with no ions, light or solvent", "equation": "(*Ge)₂SiF₂ → the surface without it + SiF₂(g)", "notation": "A star marks an atom that is bound to the rest of the solid, a dot a dangling bond, and (g) one molecule or atom in the gas.", "surface": "Si₀.₅Ge₀.₅(100)-(2×1), with one F on each dimer atom. It was made from the H-ended face, with F in place of each H. The surface had already been through (*Ge)₂(*GeF)SiF + F₂(g) → (*Ge)₂SiF₂ + *GeF₂. Each earlier step gave the lowest such product that a search found, whatever its barrier.", "series": [{"series": "A surface atom desorbs with its end groups (the atom's end groups: F₂; the atom's bonds to the solid: 2; the earlier steps: 1 × F₂; what leaves with it: F₂)", "what_changes": "the surface and its site", "here": "Si₀.₅Ge₀.₅(100)-(2×1), with one F on each dimer atom; site 4; (*Ge)₂SiF₂"}, {"series": "A surface atom desorbs with its end groups (the surface: Si₀.₅Ge₀.₅(100)-(2×1), with one X on each dimer atom; the site: atom 53, (*Ge)₂SiX₂; the atom's end groups: X₂; the atom's bonds to the solid: 2; the earlier steps: 1 × X₂; what leaves with it: X₂)", "what_changes": "the halogen X", "here": "F"}], "method": {"slab": "The slab was cut from the bulk crystal, with 7 atomic layers and an H-capped back. The lowest 2 layers and their H are held. For this record DFT relaxed all but the 32 held atoms of the slab's 82 (Ge₂₈Si₂₈H₁₆F₁₀), in a periodic cell of 11.07 by 11.07 Å at 90° (1.22 nm²) that is 22.5 Å high.", "dft": "Plane-wave PAW DFT, with a cutoff of 570 eV (around which the plane waves fade out), a 2×2 mesh of k-points shifted from Γ by 0.5 and 0.5 of a step, Gaussian smearing of 0.01 eV and a dipole correction. Each gas is one molecule in a box, at the same cutoff. Structures were converged on r²SCAN+rVV10's own forces, to 0.03 eV/Å unless a doubt says otherwise, by our optimiser, in which a learned potential only chooses the next point. Each energy is then a single point with a search for lower electronic states, magnetic ones included. The values in HSE06-D3(BJ), rev-vdW-DF2 and RPBE are such single points on r²SCAN+rVV10's structures, and not those methods' own minima or saddles. RPBE has no dispersion term, so can put a state that dispersion binds, as it does a large adsorbed molecule, far too high.", "search": "Paths were searched with the potential PET-MAD (PET-MAD-S 1.6, learned from r²SCAN without spin), with D3(BJ) added. From 2 choices of reacting atoms it relaxed 240 poses with the bonds half made, tried to climb from 8 of them to saddles, and drove the bonds from 78 other starts, and found 0 paths. The choices were of these sorts: directly; with its two neighbours drawn together. A path, or another reaction altogether, may exist. Beside those counts, a second search from 22 new starts, with another learned potential, offered DFT no further path. The lowest product was also sought by a second search, from new starts.", "zero_point_terms": "They are harmonic, from the vibrations of 11 atoms at and around the reacting bonds, with all the others held."}, "known_errors": ["Against seven measured activation energies of eliminations from silanes, halodisilanes and germanes in the gas, r²SCAN+rVV10 with zero-point terms was off by 0.18 eV on average (8%), and missed our mark on the changes between like reactions (0.28 eV off, or about 100% of their mean size). On those molecules ωB97M-V (7%) and CCSD(T) (5%) met our marks. Taking SiF₂, SiCl₂, GeCl₂ or GeBr₂ out of a whole dimer on a perfect (100) terrace needed about twice the energy that their measured desorption temperatures imply (2.1 eV or 93% more, for an assumed prefactor of 10¹⁴ per second), which missed our mark, so a real face probably loses them by another route.", "In a random 44 steps with a whole barrier, a harder search from another seed moved that by a mean 0.04 eV (3%), and lowered no highest saddle by over 0.05 eV, but in two it found only a barrier 0.3 or 0.5 eV (5 or 48%) higher. Of eight with a partial or stray path, it lowered one by 1.05 eV (75% of those barriers' mean). Of 11 with no barrier, it gave a saddle in one. ", "Energies are electronic ones, extrapolated to no smearing, with no zero-point, thermal or entropy terms and no spin–orbit coupling. They hold for this slab and coverage, and the slab's size wasn't varied for this case.", "A surface that earlier steps prepared may not be in its lowest form. "], "doubts": ["The alloy is one random arrangement, with each layer half Ge and every dimer Si–Ge, whereas Ge gathers at a real face."], "reacting_bonds": {"mechanism_searched": "The reacting Si atom and its F₂ are drawn away from every atom that holds them.", "where_the_product's_search_began": "directly", "bonds_to_break": ["Si53–Ge45", "Si53–Ge46"]}, "outcome": "No path for this step was found, so the barrier is unknown. The search ended thus: “The search with the potential found no path.” The product is the lowest that a separate search with the potential found, relaxed by DFT.", "values": [{"quantity": "barrier", "definition": "No path was found.", "eV": null}, {"quantity": "reaction energy", "definition": "The energy of the products apart less that of the surface before the step. It's negative where the step releases energy. The surface after is the lowest of 2 relaxed forms.", "eV": {"r²SCAN+rVV10": 2.88, "HSE06-D3(BJ)": 2.88, "rev-vdW-DF2": 2.04, "RPBE": 1.33}, "agreement": "The slab's 3 methods with dispersion agree on the sign, and span 0.84 eV, or 29% of r²SCAN+rVV10's value. RPBE, without dispersion, has the same sign as r²SCAN+rVV10.", "zero_point_term_to_add_eV": {"r²SCAN+rVV10": -0.1}}], "states": {"about": "All of these are r²SCAN+rVV10's, unless a key names another method. An atom's number is its place in the cell, and a bonded neighbour is any atom within about 1.3 times the sum of the covalent radii, which at a saddle can be a mere contact. Energies count from the surface before the step, with any arriving gas far away. Bader's charges are left out where their basins were doubtful, and on a slab with covalent bonds between like atoms, where their signs can mislead. Löwdin's are on another scale, and are too positive by the electrons that their orbitals miss, as their mean shows. A slab's gap and edges are those of the whole thin slab at its k-points, surface states and underside included, so they aren't the material's own. Those points omit Γ, so they can overstate even the slab's gap, and serve only to compare states. Where a molecule has no bound empty level, its LUMO is a state of its box. The dipole is the whole cell's, and is positive where its positive end is on top.", "in_order": [{"state": "the surface before the step", "is": "a minimum", "energy_eV": 0.0, "lengths_Å": {"Si53–Ge45": 2.37, "Si53–Ge46": 2.37}, "bonded_neighbours_Å": {"Ge45": "Si53 2.37, Si37 2.40, Si40 2.41, Ge52 2.45", "Ge46": "Si53 2.37, Ge38 2.43, Ge54 2.44, Ge33 2.44", "Si53": "F81 1.58, F77 1.59, Ge46 2.37, Ge45 2.37"}, "loewdin_charges_e": {"Ge45": -0.18, "Ge46": -0.12, "Si53": 1.31, "mean of all atoms": 0.04}, "gap_eV": {"r²SCAN+rVV10": 1.4, "HSE06-D3(BJ)": 1.83}, "band_edges_from_the_vacuum_eV": {"r²SCAN+rVV10": {"highest_filled": -7.02, "lowest_empty": -5.62}, "HSE06-D3(BJ)": {"highest_filled": -7.37, "lowest_empty": -5.55}}, "dipole_e_Å": -1.41}, {"state": "the surface after the step", "is": "a minimum", "bonded_neighbours_Å": {"Ge45": "Si37 2.43, Si40 2.46, Ge52 2.57, Ge46 2.97", "Ge46": "Ge38 2.46, Ge33 2.47, Ge54 2.59, Ge45 2.97"}, "loewdin_charges_e": {"Ge45": -0.02, "Ge46": 0.04, "mean of all atoms": 0.04}, "gap_eV": {"r²SCAN+rVV10": 0.72, "HSE06-D3(BJ)": 1.1}, "band_edges_from_the_vacuum_eV": {"r²SCAN+rVV10": {"highest_filled": -7.09, "lowest_empty": -6.37}, "HSE06-D3(BJ)": {"highest_filled": -7.42, "lowest_empty": -6.32}}, "dipole_e_Å": -1.36, "other_bonds_since_the_reactants": "Ge45–Ge46 formed"}, {"state": "the leaving gas", "is": "a molecule of SiF₂", "bonded_neighbours_Å": {"Si53": "F81 1.60, F77 1.60"}, "loewdin_charges_e": {"Si53": 1.11, "mean of all atoms": 0.06}, "homo_lumo_gap_eV": {"r²SCAN+rVV10": 4.47, "HSE06-D3(BJ)": 5.39}}]}, "structures": {"about": "Positions in Å of the reacting groups and the atoms that hold them, with the vacuum along +z. The minima and saddles are r²SCAN+rVV10's. The slab is periodic in its plane, so two bonded atoms may be printed a cell apart.", "the surface before the step": "Ge33 13.82 5.51 12.57; Si37 8.32 5.56 12.41; Ge38 11.03 8.29 12.43; Si40 11.09 2.74 12.52; Ge45 9.66 4.17 13.83; Ge46 12.40 6.96 13.93; Ge52 7.77 3.32 15.13; Si53 11.14 5.41 15.20; Ge54 13.34 8.89 15.10; F77 12.19 4.37 15.79; F81 10.39 6.07 16.42", "the surface after the step": "Ge33 13.77 5.47 12.60; Si37 8.36 5.57 12.39; Ge38 11.02 8.25 12.40; Si40 11.13 2.80 12.57; Ge45 9.97 4.52 13.89; Ge46 12.05 6.63 13.94; Ge52 7.96 3.49 15.13; Ge54 13.15 8.68 15.08"}, "run_times": ["r²SCAN+rVV10 relaxation, with the learned potential PET-MAD choosing the steps, 6 runs (79 to 82 atoms): 40 to 212 s each on 16 vCPUs (AMD EPYC, Intel Xeon).", "r²SCAN+rVV10 single point, with a search for lower electronic states, 6 runs (79 to 82 atoms): 64 to 339 s each on 16 vCPUs (AMD EPYC, Intel Xeon).", "search for the lowest product with the learned potential PET-MAD and D3(BJ), 2 runs (82 atoms): 75 to 188 s each on 16 vCPUs (AMD EPYC, Intel Xeon).", "r²SCAN+rVV10 relaxation of a molecule in the DFT code, with the learned potential PET-MAD choosing the steps, 2 runs (2 to 3 atoms): 16 to 23 s each on 8 vCPUs (AMD EPYC).", "r²SCAN+rVV10 single point of a molecule in the DFT code, with a search for lower electronic states, 2 runs (2 to 3 atoms): 18 to 19 s each on 8 vCPUs (AMD EPYC).", "relaxations with the learned potential PET-MAD and D3(BJ) (82 atoms): 224 s on 8 vCPUs (AMD EPYC).", "search for the step's paths with the learned potential PET-MAD and D3(BJ), 2 runs (82 atoms): 2,247 to 3,782 s each on 16 vCPUs (AMD EPYC, Intel Xeon).", "starts for a second search with the learned potential PET-MAD and D3(BJ), 2 runs (82 atoms): 124 to 291 s each on 8 vCPUs (AMD EPYC, Intel Xeon).", "searches for saddles and their ends with a learned potential, and not DFT, 2 runs (82 atoms): 52 to 72 s each on one shared H100.", "first guesses at the step's saddles with the learned potential PET-MAD and D3(BJ) (82 atoms): 111 s on 16 vCPUs (Intel Xeon).", "relaxations with a learned potential, and not DFT (79 atoms): 6 s on one shared H100.", "checks of the proposed structures with the learned potential PET-MAD and D3(BJ) (82 atoms): 23 s on 8 vCPUs (AMD EPYC).", "rev-vdW-DF2 single point of a molecule in the DFT code, with a search for lower electronic states (3 atoms): 16 s on 8 vCPUs (AMD EPYC).", "RPBE single point of a molecule in the DFT code, with a search for lower electronic states (3 atoms): 8 s on 8 vCPUs (AMD EPYC).", "HSE06-D3(BJ) single point of a molecule in the DFT code, with a search for lower electronic states (3 atoms): 13 s on 8 vCPUs (Intel Xeon).", "rev-vdW-DF2 single point, with a search for lower electronic states, 2 runs (79 to 82 atoms): 63 to 173 s each on 16 vCPUs (AMD EPYC, Intel Xeon).", "RPBE single point, with a search for lower electronic states, 2 runs (79 to 82 atoms): 35 to 77 s each on 16 vCPUs (AMD EPYC, Intel Xeon).", "HSE06-D3(BJ) single point, with a search for lower electronic states, 2 runs (79 to 82 atoms): 19 s each on one H200.", "r²SCAN+rVV10 force constants by finite differences in the DFT code, 2 runs (79 to 82 atoms): 363 to 917 s each on 16 vCPUs (AMD EPYC, Intel Xeon).", "r²SCAN+rVV10 force constants by finite differences in the DFT code (3 atoms): 51 s on 8 vCPUs (AMD EPYC)."]}